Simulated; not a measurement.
{"formula": "YZn11Si", "space_group": "C2/m", "property": "relaxed structure and formation energy", "method": {"name": "r²SCAN", "program": "dft", "known_error": "On alloys and other crystals with few anions or none in our tests, it missed measured formation enthalpies by 0.05 eV per atom and volumes by 1.5% on average. Its competing phases and elements may have used any of our builds. Put on one zero, their energies agreed within 0.13 meV per atom in nine of ten, but about one magnetic run in fifty ended in another state."}, "notes": ["A learned potential took the relaxation's first steps, and DFT finished it. No distortion of lower symmetry was looked for, except any that an order of spins or orbitals brings, so the crystal may be unstable against one.", "The hull is built from a list of measured and predicted phases of these elements, in the same method. Most of those were relaxed by a learned potential and then loosely by DFT, which in a few left the potential's cell as it was.", "In our tests the cohesive energies of 22 transition metals missed by 0.4 eV per atom on average, and a compound carries its elements' errors in proportion.", "The states at the Fermi level are averaged over about 0.1 eV.", "A label such as Zn1 counts that element's sites, in the structure's order.", "The formation energy is relative to hcp Y (ferromagnetic in r²SCAN, unlike the real metal; the moments lower that metal by about 40 meV per Y atom), hcp Zn and diamond Si.", "Our list of phases has no other structure of this formula, so none was compared."], "values": {"formation_energy_eV_per_atom": -0.141, "energy_above_hull_meV_per_atom": 74, "cohesive_energy_eV_per_atom": 2.06, "band_gap_eV": 0.0, "states_at_fermi_level_per_eV_per_atom": 0.23, "unenhanced_sommerfeld_coefficient_mJ_per_K2_per_mol_of_atoms": 0.54, "density_g_per_cm3": 7.04, "volume_Å3_per_atom": 15.18, "magnetic_order": "none", "dimensions_of_bonding": 3, "is_polar": false, "nearest_neighbours_Å": {"Zn–Zn": 2.51, "Zn–Si": 2.56, "Y–Zn": 3.1}, "neighbours": {"Y": "18 Zn at 3.10 to 3.35 Å and 2 Si at 3.33 Å", "Zn1": "8 Zn (4 at 2.54 and 4 at 2.69 Å), 2 Si at 2.61 Å and 2 Y at 3.33 Å [icosahedron]", "Zn2": "10 Zn at 2.55 to 2.71 Å and 2 Y at 3.35 Å [icosahedron]", "Zn3": "9 Zn at 2.54 to 2.91 Å, 1 Si at 2.56 Å and 2 Y at 3.22 and 3.23 Å [distorted icosahedron]", "Zn4": "12 Zn at 2.51 to 3.21 Å, 1 Si at 2.72 Å and 1 Y at 3.10 Å", "Si": "10 Zn (4 at 2.56, 2 at 2.61 and 4 at 2.72 Å) and 2 Y at 3.33 Å [icosahedron]"}, "lowest_mixture_of_other_formulas": [{"formula": "YZn11", "space_group": "I4_1/amd", "share_of_atoms": 0.923, "formation_energy_eV_per_atom": -0.232, "structure_is_by_analogy": true}, {"formula": "Si", "share_of_atoms": 0.077}], "energy_above_that_mixture_meV_per_atom": 74}, "structure": {"cell": {"a": 5.211, "b": 12.357, "c": 6.654, "beta": 112.89}, "sites": [["Y", "2a", 0, 0, 0], ["Zn", "2d", 0, 0.5, 0.5], ["Zn", "4e", 0.25, 0.25, 0], ["Zn", "8j", 0.1068, 0.3905, 0.2182], ["Zn", "8j", 0.184, 0.1782, 0.3548], ["Si", "2c", 0, 0, 0.5]], "relaxed_in": "r²SCAN", "before_relaxation": {"source": "a calculated one from the Alexandria database", "space_group": "C2/m", "cell": {"a": 5.224, "b": 12.655, "c": 6.742, "beta": 112.27}, "sites": [["Y", "2a", 0, 0, 0], ["Zn", "2d", 0, 0.5, 0.5], ["Zn", "4e", 0.25, 0.25, 0], ["Zn", "8j", 0.1027, 0.3921, 0.2143], ["Zn", "8j", 0.1784, 0.178, 0.3546], ["Si", "2c", 0, 0, 0.5]]}}, "notes_on_the_results": {"notes": ["No lower state came from starting with parallel spins."]}, "run_times": {"relaxation_and_ground_state": ["The learned potential PET-MAD, first guess at the structure, which DFT may not use (13 atoms): 12 s on 4 vCPUs (AMD EPYC).", "r²SCAN single point, 2 runs (13 atoms): 13 s (192 k-points, light settings) and 16 s (48 k-points, spin-polarised) on 4 vCPUs (AMD EPYC).", "r²SCAN single point, 3 runs (13 atoms): from 6 s to 9 s (both of those: 192 k-points, spin-polarised, light settings) on 16 vCPUs (AMD EPYC), summing to 24 s.", "r²SCAN relaxation, 2 runs (13 atoms): 14 s (240 k-points, 6 steps) and 17 s (450 k-points, 4 steps) on 16 vCPUs (AMD EPYC).", "r²SCAN single point with band energies (13 atoms, 240 k-points, bands at 338 k-points): 20 s on 16 vCPUs (AMD EPYC).", "Together these used 23 vCPU-minutes."]}}